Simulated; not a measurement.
{"formula": "SrMn2As2", "space_group": "P-3m1", "property": "sound speeds, the Debye temperature, and rough estimates of the thermal conductivity", "method": {"name": "Christoffel's equation for sound, starting from the crystal as relaxed in SCAN", "program": "VASP 6.6.1", "run_in": "SCAN", "by_quantity": ["Debye temperature, longitudinal speed of sound, transverse speed of sound: SCAN, from the elastic constants"], "in_general": "The elastic constants, from strained cells in the ground state's own method, give the speeds and the Debye temperature. Cahill's model gives the conductivity of a glass, and Slack's formula a rough one for the crystal, with no scattering calculated and the anharmonicity guessed from Poisson's ratio. In our test on 51 measured crystals, with r²SCAN's elastic constants, Slack's was typically off by a factor of 2.6, either way. The ground state's own program gives the stresses. Our own scripts fit the elastic constants to them, and apply the published formulas."}, "values": {"longitudinal_sound_speed_of_a_polycrystal_in_km/s": 4.65, "shear_sound_speed_of_a_polycrystal_in_km/s": 2.77, "Debye_mean_of_the_sound_speeds_in_km/s": 3.05, "highest_sound_speed_in_any_direction_in_km/s": 4.93, "lowest_sound_speed_in_any_direction_in_km/s": 2.41, "acoustic_impedance_of_a_polycrystal_in_MRayl": 23.6, "Debye_temperature_from_the_elastic_constants_in_K": 320, "least_lattice_thermal_conductivity_at_300_K_by_Cahill's_model_in_W/(m_K)": 0.66, "lattice_thermal_conductivity_at_300_K_by_Slack's_formula_in_W/(m_K)": 12.5}, "structure": {"cell": {"a": 4.264, "c": 7.225}, "sites": [["Sr", "1a", 0, 0, 0], ["Mn", "2d", "1/3", "2/3", 0.3833], ["As", "2d", "1/3", "2/3", 0.7282]], "relaxed_in": "SCAN", "starting_structure": "a calculated one from the Materials Project"}, "notes_on_the_results": {"notes": ["Sound, from the elastic constants by VASP's SCAN: in a polycrystal 4.65 km/s lengthwise and 2.77 in shear, from a bulk modulus of 57.7 GPa, a shear modulus of 38.8 GPa and a density of 5.07 g/cm³. Its acoustic impedance is 23.6 MRayl.", "The three waves' speeds in km/s are 4.62, 3.11 and 2.41 along a; 4.74, 2.88 and 2.88 along c. Over all directions they range from 2.41 to 4.93.", "Debye temperature: 320 K, from a mean speed of 3.05 km/s, which is over the single crystal's directions and weights the slowest waves most.", "Cahill's model gives 0.66 W/(m K) at 300 K for the conductivity that its lattice would have as a glass, which is roughly the least that it could have.", "Slack's formula gives 12 W/(m K) at 300 K, for 5 atoms in the primitive cell and a Grüneisen parameter of 1.39, which is only guessed from Poisson's ratio, 0.22. No scattering of phonons was calculated."]}, "run_times": {"this_calculation": ["The learned potential PET-OMat, finite-difference Hessian to precondition DFT's relaxation, 5 runs (5 atoms): 10 to 11 s each on 4 vCPUs (Intel Xeon), summing to 52 s.", "VASP, SCAN relaxation in a fixed cell for the elastic constants, 5 runs (5 atoms, 2,560 k-points, spin-polarised): from 43 min (3 steps) to 3.2 h (7 steps) on 32 vCPUs, summing to 11 h.", "Together these used 345 vCPU-hours."]}}